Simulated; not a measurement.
{"formula": "Ag2CdSnSe2S2", "space_group": "Fmm2", "property": "electronic permittivity and Born charges", "method": {"name": "HSE06 perturbation theory, with the ions held, on the structure from r²SCAN+rVV10", "program": "dft", "known_error": "In our tests of HSE06 on 19 crystals without moments, the electronic permittivity was typically 2% from the measured one, and at worst 35% too low."}, "notes": ["The structure's stability wasn't tested in HSE06.", "The remaining notes are on the crystal's structure and ground state.", "The ground state's two gaps alone don't show whether spin–orbit coupling has inverted the bands.", "r²SCAN+rVV10 puts Cu's and Ag's filled d levels too high, so such a compound's gap is typically 0.6 to 1.1 eV too narrow, and can close."], "caution": "Some of these results are doubtful; see the notes after them.", "values": {"electronic_permittivity": null, "refractive_index": null, "principal_refractive_indices": null, "birefringence": null, "reflectance_below_the_gap": null, "electronic_polarisability_Å3_per_formula_unit": null, "electronic_permittivity_tensor": null, "born_charges_e": null}, "structure": {"cell": {"a": 8.15, "b": 8.374, "c": 12.09}, "sites": [["Ag", "8b", 0.25, 0.25, 0], ["Cd", "4a", 0, 0, 0.2307], ["Sn", "4a", 0, 0, 0.7364], ["Se", "8c", 0, 0.2444, 0.8605], ["S", "8d", 0.2376, 0, 0.6143]], "relaxed_in": "r²SCAN+rVV10", "starting_structure": "a calculated one from the Open Quantum Materials Database"}, "ground_state": {"method": "r²SCAN+rVV10", "program": "dft", "energy_above_hull_meV_per_atom": 24, "magnetic_order": "none"}, "notes_on_the_results": {"notes": ["The numbers that follow are only as calculated, and are too unsure to count as results. The response to a field didn't converge with the k-points of our usual mesh, and no finer one was run.", "Electronic permittivity ε∞, with the ions held: 6.09 along a, 6.56 along b and 6.52 along c, with a mean of 6.39. Well below the gap and above the vibrations, the mean gives a refractive index of 2.528, and the birefringence is 0.092.", "Born charges in e, as means over directions: Ag +1.19, Cd +2.31 (principal values +1.69, +2.58 and +2.65), Sn +3.00, Se −1.76 (principal values −2.50, −1.60 and −1.19), S −2.08 (principal values −2.82, −1.87 and −1.54).", "Where the gap without exact exchange is narrow or closed, as it is here, HSE06's electronic permittivity can be far off.", "Spin–orbit coupling may invert the bands, and these values, which leave it out, could then be far off."]}, "run_times": {"this_property": ["HSE06 single point (8 atoms, 45 k-points): 56 s on 16 vCPUs (AMD EPYC).", "HSE06 DFPT permittivity and Born charges with their ground state (8 atoms, 45 k-points): 9.7 min on 16 vCPUs (AMD EPYC).", "Together these used 2.8 vCPU-hours."]}}